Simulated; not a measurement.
{"formula": "C14H11CsO4", "space_group": "C2/c", "property": "effective masses", "method": {"name": "r²SCAN+rVV10 without spin–orbit coupling or phonons, as the bare bands' conductivity masses, averaged over each edge's carriers at 300 K", "program": "The DFT code and BoltzTraP2 26.3.1"}, "notes": ["The layers lie in the bc plane.", "A carrier's mass is the harmonic mean over directions.", "The distance to the next band is the least at one k-point, among the states within 0.1 eV of the edge.", "Coordinates of k are in the reciprocal axes of the conventional cell.", "The remaining notes are on the crystal's structure and ground state.", "The gap in r²SCAN+rVV10 is typically 20 to 30% too narrow, by our tests."], "caution": "Some of these results are doubtful; see the notes after them.", "values": {"electron_mass_mₑ": 6.2, "electron_masses_by_direction_mₑ": {"at 19° from the normal to the bc plane": 4.5, "along b": 7.3, "at 19° from c": 8.0}, "electron_mass_within_layers_mₑ": 7.3, "electron_density_of_states_mass_mₑ": 6.8, "effective_density_of_conduction_states_at_300_K_per_cm3": 4.4e+20, "conduction_bottom_at": "near k = (0.83, 0, 0.06)", "distance_to_the_next_conduction_band_eV": 0.0, "hole_mass_mₑ": 6.1, "hole_masses_by_direction_mₑ": {"at 10° from c": 4.5, "along b": 4.6, "at 10° from the normal to the bc plane": 18}, "hole_mass_within_layers_mₑ": 4.6, "hole_density_of_states_mass_mₑ": 5.8, "effective_density_of_valence_states_at_300_K_per_cm3": 3.5e+20, "valence_top_at": "Γ", "distance_to_the_next_valence_band_eV": 0.0}, "structure": {"cell": {"a": 28.541, "b": 6.985, "c": 6.719, "beta": 100.69}, "sites": [["Cs", "4e", 0, 0.2264, 0.25], ["H", "4e", 0, 0.666, 0.25], ["H", "8f", 0.1033, 0.4402, 0.5253], ["H", "8f", 0.1448, 0.0414, 1.0088], ["H", "8f", 0.1862, 0.4524, 0.4658], ["H", "8f", 0.2285, 0.0563, 0.9551], ["H", "8f", 0.2494, 0.2608, 0.6848], ["C", "8f", 0.0694, 0.2288, 0.8098], ["C", "8f", 0.1191, 0.2394, 0.7706], ["C", "8f", 0.1308, 0.3554, 0.6179], ["C", "8f", 0.1545, 0.1306, 0.891], ["C", "8f", 0.1775, 0.3623, 0.5853], ["C", "8f", 0.2011, 0.1388, 0.8594], ["C", "8f", 0.2127, 0.2544, 0.7069], ["O", "8f", 0.0392, 0.3474, 0.7065], ["O", "8f", 0.0589, 0.114, 0.9346]], "relaxed_in": "r²SCAN+rVV10", "starting_structure": "a measured one from the Crystallography Open Database"}, "ground_state": {"method": "r²SCAN+rVV10", "program": "dft", "energy_above_hull_meV_per_atom": 146, "magnetic_order": "none"}, "notes_on_the_results": {"notes": ["The valence band comes within 0.02 eV of its top at a point near k = (0.83, 0, 0.06) too."], "on_the_method": {"known_error": "We have no test on bands as narrow as its electrons' and holes', whose masses depend strongly on the functional, and whose real carriers often hop as small polarons."}}, "run_times": {"this_property": ["r²SCAN+rVV10 single point with band energies, 5 runs (60 atoms, 20 k-points): from 19 s (bands at 32 k-points) to 61 s (bands at 320 k-points) on 16 vCPUs (AMD EPYC), summing to 3.3 min.", "BoltzTraP2, band interpolation and Boltzmann transport (60 atoms, 14 bands, 273 irreducible k-points): 8 s on 4 vCPUs (AMD EPYC).", "Together these used 53 vCPU-minutes."]}}